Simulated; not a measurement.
{"formula": "C19H20O", "space_group": "Cmc2_1", "property": "point defect", "of": {"defect": "F on O's site"}, "method": {"name": "HSE06 supercell at one k-point, with the atoms held where r²SCAN+rVV10 left them after a search in PBEsol, and corrected for its size", "program": "VASP 6.6.1, with our DFT code for the band gap and the permittivities, and pydefect 0.10.1 for the correction"}, "notes": ["Charges from +1 to −1 were calculated, in a supercell of 160 atoms whose images lie 12.3 Å apart. There, at one mean-value k-point, away from Γ, VASP relaxed eleven defect structures with PBEsol, and then, with r²SCAN+rVV10, the best at each charge that the defect held. A relaxation stops, often at its first step in the second functional, once it is predicted to gain under 4 meV more in the first or 8 meV in the second, and that gain is counted. One that runs out of steps may have up to 50 meV left. The size correction (after Kumagai and Oba) uses a static permittivity of 2.7 to 3.9 by axis.", "Only the nearest neighbours are listed, so longer bonds may be left out.", "The remaining notes are on the crystal's structure and ground state.", "In a crystal of molecules, the gap in r²SCAN+rVV10 was typically 35 to 45% narrower than by G₀W₀ in our tests."], "caution": "Some of these results are doubtful; see the notes after them.", "structure": {"cell": {"a": 13.526, "b": 14.812, "c": 7.113}, "sites": [["C", "4a", 0, 0.1376, 0], ["C", "4a", 0, 0.1933, 0.1802], ["C", "4a", 0, 0.1878, 0.8101], ["C", "4a", 0, 0.2919, 0.7933], ["C", "4a", 0, 0.3194, 0.5855], ["C", "8b", 0.0538, 0.394, 0.0352], ["C", "8b", 0.087, 0.3336, 0.8963], ["C", "8b", 0.092, 0.0769, 1.0014], ["C", "8b", 0.1211, 0.4402, 0.1473], ["C", "8b", 0.1871, 0.3198, 0.8663], ["C", "8b", 0.2215, 0.4259, 0.1174], ["C", "8b", 0.2546, 0.3668, 0.9782], ["H", "4a", 0, 0.147, 0.2999], ["H", "4a", 0, 0.3929, 0.5741], ["H", "8b", 0.0654, 0.2358, 0.1929], ["H", "8b", 0.0653, 0.2931, 0.5145], ["H", "8b", 0.0926, 0.0324, 0.8796], ["H", "8b", 0.0897, 0.0349, 0.127], ["H", "8b", 0.0968, 0.4861, 0.2567], ["H", "8b", 0.1603, 0.1164, 1.0032], ["H", "8b", 0.1666, 0.1427, 0.4582], ["H", "8b", 0.2129, 0.2733, 0.7588], ["H", "8b", 0.2255, 0.0387, 0.704], ["O", "4a", 0, 0.1428, 0.6672]], "relaxed_in": "r²SCAN+rVV10", "starting_structure": "a measured one from the Crystallography Open Database"}, "values": {"host_band_gap_eV": 4.38, "stable_charges": [1, 0], "transition_levels": [{"charges": "+1/0", "above_valence_band_eV": 0.94, "below_conduction_band_eV": 3.44}]}, "ground_state": {"method": "r²SCAN+rVV10", "program": "our DFT code", "energy_above_hull_meV_per_atom": 128, "magnetic_order": "none"}, "notes_on_the_results": {"notes": ["VASP then ran HSE06 on three of the defect's structures and on the perfect cell, with the atoms held. Those are the states that were stable in r²SCAN or might become so, and the hybrid hasn't tested any other charge. The valence-band top is the perfect cell's highest level, moved by r²SCAN's step from its k-point to the true top, and the gap of 4.4 eV is HSE06's by our DFT code.", "As the Fermi level rises through the gap, the defect's charge goes from +1 to 0. (+1/0) lies 0.94 eV above the valence-band top and 3.44 eV below the conduction-band bottom. No negative state was found to be stable in the gap (though the crossing (0/−1) lies only 0.16 eV inside the conduction band).", "Counting from the valence-band top, the study from r²SCAN+rVV10's energies, in the same gap, has (+1/0) at 0.88 eV.", "At a charge of +1, it has 1 C at 1.33 Å, where O had 1 C at 1.22 Å, and lies 0.3 Å off the site. At a charge of 0, with one unpaired electron and 69% of the atoms' spin on one C, it has 1 C at 1.40 Å, where O had 1 C at 1.22 Å.", "At a charge of +1, HSE06 leaves a force of 0.8 eV/Å, net of any in the perfect cell, on an atom, so that state might gain up to some tenths of an eV by relaxing.", "HSE06 often makes so wide a gap too narrow, by a few tenths of an eV or, in the widest, by over 2 eV, so levels may lie further from one edge or both than is given, and one just inside the true gap may be missed.", "The remaining notes are on the crystal's structure and ground state.", "Its volume ends 7% smaller than in the measured structure from which it began. The calculation leaves out thermal and zero-point expansion."], "on_the_method": {"known_error": "Twenty donors' levels were 0.13 eV from measured ones on average, but the eight deeper than 0.1 eV were 0.3 off and the worst 1.2."}}, "run_times": {"this_property": ["Our DFT code, r²SCAN single point, 2 runs (80 atoms): 11 s (16 k-points) and 26 s (54 k-points) on 16 vCPUs (AMD EPYC).", "Our DFT code, r²SCAN single point with band energies, 3 runs (80 atoms): from 16 s (16 k-points, bands at 28 k-points) to 32 s (16 k-points, bands at 41 k-points) on 16 vCPUs, summing to 75 s.", "Our DFT code, HSE06 single point with band energies (80 atoms, 8 k-points, bands at 3 k-points): 2.8 min on 32 vCPUs (AMD EPYC).", "Our DFT code, r²SCAN DFPT Γ-point phonons, permittivity and Born charges with their ground state (80 atoms, 16 k-points, further k-points of its own for the field's response): 3.1 min on 16 vCPUs (AMD EPYC).", "pydefect, finite-size charge corrections, 11 runs: 2 to 4 s each on 4 vCPUs, summing to 29 s.", "Its runs, timed or not, include those on the perfect crystal, and the semilocal search for the defect's structures."]}}